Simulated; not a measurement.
{"formula": "MnPtPuO6", "space_group": "C2/c", "property": "magnetic ground state among collinear orders", "method": {"name": "r²SCAN+U (U = 1.7 eV on Mn and 1 eV on Pu)", "program": "dft", "known_error": "On oxides and halides with a U in our tests, it told rightly whether a magnet has a net moment or is an antiferromagnet in 158 of 184, missed measured ordered moments by 0.3 μB on average, and gave an order to 10 of 11 that really have none."}, "notes": ["The moments are spins alone, and a site's is that within a sphere whose radius is about 0.4 of its atom's shortest bond.", "A label such as O3 counts that element's sites, in the structure's order.", "The values with spin–orbit coupling rest on a further run, with no atom moved and the spins started along c. All the others leave it out. A small change in an actinide's spin doesn't show that the coupling matters little.", "The moments on plutonium are the spins alone, without the orbital moment, which opposes the spin and is usually as large or larger. The real moments on plutonium, and their order, may be quite different, or they may vanish.", "In our tests on oxides, the gap in r²SCAN with a U missed measured ones by 0.5 eV on average, and was about as often too wide as too narrow.", "With a U, an order of the d orbitals can distort a crystal far more than it really does."], "caution": "Some of these results are doubtful; see the notes after them.", "structure": {"cell": {"a": 5.367, "b": 8.849, "c": 8.942, "beta": 93.42}, "sites": [["Mn", "4a", 0, 0, 0], ["Pt", "4e", 0, 0.3293, 0.25], ["Pu", "4e", 0, 0.6652, 0.25], ["O", "8f", 0.1434, 0.1646, 0.121], ["O", "8f", 0.1533, 0.4889, 0.1273], ["O", "8f", 0.1749, 0.1622, 0.6232]], "relaxed_in": "r²SCAN+U (U = 1.7 eV on Mn and 1 eV on Pu)", "starting_structure": "a calculated one from the Alexandria database"}, "values": {"magnetic_order": "ferromagnetic", "kind_of_order_is_decided_in_this_method": true, "net_moment_μB_per_formula_unit": 7.0, "magnetisation_T": 0.77, "site_moments_μB": {"Mn": 3.44, "Pu": 2.86, "O3": -0.06, "O2": -0.05, "O1": -0.06}, "with_spin_orbit": {"sizes_of_spin_moments_μB": {"Mn": 3.44, "Pu": 2.67}, "net_spin_moment_μB_per_formula_unit": 6.85}, "without_it_on_the_same_k_points": {"sizes_of_spin_moments_μB": {"Mn": 3.44, "Pu": 2.86}, "net_spin_moment_μB_per_formula_unit": 7.0}, "list_of_orders": [{"order": "parallel spins", "energy_meV_per_magnetic_atom": 0}, {"order": "spins opposed in none of the Mn–Pu pairs at 3.69 Å and all at 3.71 Å", "energy_meV_per_magnetic_atom": 10.2}, {"order": "spins opposed in half of the Mn–Pu pairs at 3.69 Å and none at 3.71 Å", "energy_meV_per_magnetic_atom": 10.5}, {"order": "spins opposed in 1/4 of the Mn–Pu pairs at 3.69 Å and half at 3.71 Å", "energy_meV_per_magnetic_atom": 10.6}, {"order": "spins opposed in all of the Mn–Pu pairs at 3.69 Å and half at 3.71 Å", "energy_meV_per_magnetic_atom": 14.1}, {"order": "Mn opposed to Pu (spins opposed in all of the Mn–Pu pairs at 3.69 Å and all at 3.71 Å)", "energy_meV_per_magnetic_atom": 122}]}, "ground_state": {"method": "r²SCAN+U", "program": "dft", "energy_above_hull_meV_per_atom": 192}, "notes_on_the_results": {"notes": ["By their coarse meshes of k-points, the list's energies can be several meV off.", "The crystal's relaxation began in space group P-31c with 18 atoms in the primitive cell, and didn't keep that symmetry.", "This is the lowest state found from 16 collinear starts. The list's distances and energies, per Mn or Pu atom, are from rougher runs with fewer k-points, on the structure relaxed from parallel spins. With the two compared states relaxed and with the full k-points, the best other state (spins opposed in half of the pairs at 3.69 Å and none at 3.71 Å) lies 9.8 meV per Mn or Pu atom higher. The gap depends on the magnetic order: on the k-points of the final runs in r²SCAN+U, an order with opposed spins at +9.8 meV per Mn or Pu atom has a gap about 0.4 eV wider than the given order's. The list leaves out further states, from +15.2 up.", "The electrons with a U may settle in several states, and this is the lowest that a search found in this cell. The orbitals with a U have less symmetry than the starting structure, and the atoms were free to follow."]}}